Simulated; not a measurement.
{"formula": "Sr4NiO6", "space_group": "R-3c", "property": "surface energy and band edges", "of": {"face": "(0 1 -1 2)", "termination": "half a plane of Sr, with O at 0.76 Å beneath it as cut"}, "method": {"name": "r²SCAN+U (U = 2.4 eV on Ni) on a slab, with HSE06 for the band edges that are marked so", "program": "dft", "known_error": "In our tests on ten faces, ionisation energies were on average 0.4 eV off in HSE06 and 0.8 in r²SCAN, and up to 1.1 and 1.7 too low (MgO), and seven faces' affinities 0.3 and 0.4 eV off on average, and up to 0.9 and 1.2; the surface energy is untested. No slab in those tests had a U."}, "notes": ["The band edges are the crystal's own, and leave out the face's states in the gap.", "The cut leaves half of one plane on each side, and a face that ends in a whole plane can have very different values.", "The cut breaks 27.7 Sr–O (2.43 to 2.70 Å) bonds per nm², for the two new faces together.", "With a U, the d or f electrons at a face may have several states, and no other was sought.", "The slab is bare and stoichiometric. A learned potential (PET-OMat) chose its cut and starting positions, from which r²SCAN+U relaxed it, with its middle held. A reconstruction may have been missed.", "The remaining notes are on the crystal's structure and ground state.", "In a compound of low-spin Fe, Co or Ni without moments, the gap in r²SCAN+U can be too wide as well as too narrow."], "caution": "Some of these results are doubtful; see the notes after them.", "structure": {"cell": {"a": 9.574, "c": 11.827}, "sites": [["Sr", "6a", 0, 0, 0.25], ["Sr", "18e", 0.3717, 0, 0.25], ["Ni", "6b", 0, 0, 0], ["O", "36f", 0.0244, 0.1775, 0.4051]], "relaxed_in": "r²SCAN+U (U = 2.4 eV on Ni)", "starting_structure": "a guess, made by putting other elements into another crystal's structure, and relaxing or resizing it with learned potentials", "slab": {"atoms": 110, "thickness_A": 24.1, "surface_cell": {"a": 6.79, "b": 9.57, "gamma": 90.0}}}, "values": {"surface_energy_J_per_m2": 1.33, "ionisation_energy_eV": 2.48, "electron_affinity_eV": 0.71, "ionisation_energy_hse06_eV": 3.02, "electron_affinity_hse06_eV": 0.13, "gap_at_face_eV": 1.5, "empty_surface_states_below_conduction_bottom_eV": 0.27, "tensile_surface_stress_averaged_over_directions_N_per_m": 1.2, "outer_atoms_move_out_from_slab_middle_A": {"Sr": {"least": -0.22, "greatest": 0.06}}}, "ground_state": {"method": "r²SCAN+U", "program": "dft", "energy_above_hull_meV_per_atom": 18, "magnetic_order": "none"}, "notes_on_the_results": {"notes": ["The lowest of the face's empty states lies only 0.98 eV under the vacuum level, and so may reach well outside the face.", "The band edges in HSE06 rest on its gap for the crystal, of 2.89 eV. If this gap lies between the filled and the empty d levels of Ni, HSE06 may overstate it, since in pyrite it sets such levels over 1 eV farther apart than GW does (Zhang and Jiang, 2021, Front. Chem. 9, 747972).", "Another cut of this face, which the learned potential puts about as low or lower, wasn't calculated to the end or failed a check."]}, "run_times": {"this_property": ["The learned potential PET-OMat, first guess at the structure, which DFT may not use (22 atoms): 8 s on 4 vCPUs (AMD EPYC).", "The learned potential PET-OMat, screening and relaxations of candidate slabs, 4 runs: from 54 s (at most 128 atoms, 1 face) to 3.9 min (at most 128 atoms, 12 faces) on 16 vCPUs (Intel Xeon), summing to 8.9 min.", "r²SCAN+U relaxation in a fixed cell, 7 runs (cell with vacuum): from 28 s (66 atoms, 6 k-points, 5 steps) to 5.4 min (132 atoms, 18 k-points, 6 steps) on 16 vCPUs (AMD EPYC), summing to 15 min.", "r²SCAN+U single point, 16 runs: from 16 s (66 atoms, 4 k-points, cell with vacuum) to 11 min (110 atoms, 48 k-points, cell with vacuum) on 16 vCPUs (AMD EPYC), summing to 37 min.", "r²SCAN+U single point, 3 runs (22 atoms): from 19 s (36 k-points) to 26 s (45 k-points) on 4 vCPUs (AMD EPYC), summing to 66 s.", "r²SCAN+U single point with band energies, 3 runs (bands at 17 k-points, cell with vacuum): from 89 s (110 atoms, 9 k-points) to 7.0 min (132 atoms, 32 k-points) on 16 vCPUs (AMD EPYC), summing to 11 min.", "r²SCAN+U single point with band energies, 2 runs (22 atoms, bands at 1 k-point): 12 s (3×3×3 k-mesh) and 14 s (32 k-points) on 4 vCPUs (AMD EPYC).", "HSE06 single point with band energies (22 atoms, 32 k-points, bands at 1 k-point): 29 s on 16 vCPUs (AMD EPYC).", "HSE06 single point, 3 runs (cell with vacuum): from 62 s (66 atoms, 4 k-points) to 8.1 min (88 atoms, 6 k-points) on 16 vCPUs (AMD EPYC), summing to 11 min.", "Together these used 22 vCPU-hours.", "These runs were for 6 cuts of its faces together."]}}